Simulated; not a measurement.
{"formula": "ZnGeAs0.214P1.786", "space_group": "I-42d", "property": "random alloy", "of": {"alloy": "ZnGe(As1-xPx)2", "x": 0.893}, "method": {"name": "r²SCAN on a special quasirandom cell of 112 atoms, at 0 K and without the entropy of mixing; the gap is HSE06's without spin–orbit coupling, self-consistent on one k-point, plus what a dense mesh adds in the end members, and with degenerate band edges averaged", "program": "The DFT code, and icet 4.0 for the arrangement", "known_error": "In our tests on 14 alloys of tetrahedral semiconductors, the gap (with spin–orbit coupling, where that was calculated) was on average 0.2 eV narrower than the measured one (mostly at low temperature); outside the nitrides the bowing was on average 0.1 eV off, and usually too small; and six alloys' interaction parameters lay on average 0.03 eV from those fitted to phase diagrams, usually above."}, "notes": ["The distances are means over each shared site's 4 nearest atoms.", "The formation energy is relative to hcp Zn, diamond Ge, black As (not its usual form) and black P (measured enthalpies usually start from red P or else from white P, which lies higher).", "Coordinates of k are in the reciprocal axes of the conventional cell."], "values": {"band_gap_eV": 1.84, "band_gap_with_spin_orbit_eV": 1.82, "gap_type": "indirect", "valence_top_at": "Γ", "conduction_bottom_at": "near k = (0.14, 0, 1)", "least_direct_gap_eV": 1.99, "gaps_to_the_conduction_edge_at_other_points_eV": {"zone-boundary point k = (0.5, 0.5, 0)": 1.95}, "bowing_at_this_x_eV": 0.19, "end_members_gaps_in_this_structure_eV": {"ZnGeAs2": 1.04, "ZnGeP2": 1.89}, "mixing_energy_meV_per_atom": 2.3, "interaction_parameter_eV_per_shared_site": 0.048, "formation_energy_eV_per_atom": -0.281, "density_g_per_cm3": 4.31, "volume_Å3_per_atom": 20.16, "volume_above_vegards_law_percent": 0.0, "mean_nearest_neighbour_distances_Å": {"Zn–As": 2.43, "Zn–P": 2.36, "Ge–As": 2.41, "Ge–P": 2.34}}, "structure": {"cell": {"a": 5.47, "c": 10.78}, "sites": [["Zn", "4a", 0, 0, 0], ["Ge", "4b", 0, 0, 0.5], [{"As": 0.107, "P": 0.893}, "8d", 0.2538, 0.25, 0.125]], "relaxed_in": "r²SCAN", "starting_structure": "one between the relaxed ZnGeAs2 and ZnGeP2, both begun in the structure of ZnGeAs2, which is a measured one from the Crystallography Open Database"}, "ground_state": {"method": "r²SCAN", "program": "dft", "energy_above_hull_meV_per_atom": 2}, "notes_on_the_results": {"notes": ["The gap with spin–orbit coupling is HSE06's, less the 0.02 eV that the coupling takes from r²SCAN's gap in this cell.", "The bowing is of the gap from Γ to near k = (0.14, 0, 1), which is 1.62 eV in ZnGeAs2 and 1.89 in ZnGeP2.", "The structure is the supercell's average, in ZnGeAs2's symmetry, and the atoms lie up to 0.12 Å from its sites. A learned potential took the relaxation's first steps, and DFT finished it."]}, "run_times": {"this_property": ["r²SCAN single point, 3 runs (8 atoms): from 9 s (75 k-points, spin-polarised) to 9 s (200 k-points) on 4 vCPUs (AMD EPYC), summing to 27 s.", "r²SCAN relaxation (8 atoms, 5×5×5 k-mesh, 5 steps): 12 s on 4 vCPUs (AMD EPYC).", "r²SCAN single point with band energies, 2 runs (8 atoms, 147 k-points): 9 s (bands at 13 k-points) and 14 s (bands at 70 k-points) on 4 vCPUs (AMD EPYC).", "The learned potential PET-MAD, first guess at the structure, which DFT may not use (8 atoms): 13 s on 4 vCPUs (Intel Xeon).", "r²SCAN single point, 4 runs (8 atoms): from 16 s to 23 s (both of those: 112 k-points) on 4 vCPUs, summing to 77 s.", "r²SCAN relaxation (8 atoms, 75 k-points, 5 steps): 12 s on 4 vCPUs (Intel Xeon).", "r²SCAN relaxation (112 atoms, 2×2×2 k-mesh, 4 steps): 2.7 min on 16 vCPUs (Intel Xeon).", "r²SCAN single point with band energies, 4 runs (8 atoms): from 8 s (14 k-points, bands at 4 k-points) to 27 s (75 k-points, bands at 62 k-points) on 4 vCPUs (Intel Xeon), summing to 58 s.", "r²SCAN single point with band energies (112 atoms, 1 k-point, bands at 7 k-points): 56 s on 16 vCPUs (Intel Xeon).", "The learned potential PET-MAD, relaxations of the shaken end members, with the choice of their supercell (112 atoms): 32 s on 4 vCPUs (Intel Xeon).", "HSE06 single point with band energies, 4 runs (8 atoms, bands at 4 k-points): from 13 s (14 k-points) to 43 s (5×5×5 k-mesh) on 16 vCPUs, summing to 1.7 min.", "icet and the learned potential PET-MAD, search for a special quasirandom structure, and its relaxation to start DFT from (112 atoms): 31 s on 4 vCPUs (Intel Xeon).", "r²SCAN+SOC single point with band energies, 2 runs (8 atoms, 14 k-points, bands at 4 k-points): 16 to 24 s each on 4 vCPUs (Intel Xeon).", "r²SCAN+SOC single point with band energies (112 atoms, 1 k-point, bands at 2 k-points): 95 s on 16 vCPUs (AMD EPYC).", "HSE06 single point with unfolded bands (112 atoms, 1 k-point, bands at 3 k-points): 36 min on 32 vCPUs (Intel Xeon).", "Together these used 22 vCPU-hours.", "Its runs, timed or not, include those on its pure end members."]}}